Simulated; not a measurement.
{"formula": "Ba4SI4", "space_group": "C2/m", "property": "orbital make-up of the electronic states", "method": {"name": "r²SCAN+rVV10, with Löwdin's projections of the states", "program": "our DFT code", "known_error": "In our tests on 61 crystals, our DFT code and VASP agreed within 0.05 eV on a centre and 1 point on a share nine times in ten, but another choice of orbitals often changes a share by 10 to 60% of itself, and typically moves a centre by 0.1 eV, or by 0.3 for an early metal's d and 0.7 for a metal's p."}, "notes": ["Our DFT code projects the states on free atoms' orbitals, made orthogonal by Löwdin's method, and our own script averages over energy, so counts and shares are approximate.", "A shell's centre is the mean energy of the middle 80% of its filled states, over all its element's atoms, and its marks are the means around their 10% and 90% points. Its count includes its share of the bonds, so a formally empty shell has one too.", "Energies are from the Fermi level, and states are counted down to −17 eV. A shell may have gaps between its marks, so its centre is a mean and needn't be a level. Weight in a distant band can pull a mark far out, and the centre too.", "Densities of states are of both spins, and are converged to about 5%, except beside narrow peaks and in dips. Those at the Fermi level are averaged over about 0.1 eV, so beside a steep edge they take in its tail.", "The rest of the states lies in shells that aren't named, such as most elements' outer s, or in no orbital, as between the atoms. Most metals' empty p shells aren't projected on, so their neighbours' counts and shares take in part of that weight.", "The empty d shell of Ba is projected on for the shares, and not for the counts.", "The d shell of Ba is wide enough to take in part of the neighbours' states, so its weight at the Fermi level can be too high.", "These states are calculated without spin–orbit coupling, which would split Ba 5p and I 5p."], "structure": {"cell": {"a": 15.642, "b": 4.739, "c": 11.693, "beta": 119.9}, "sites": [["Ba", "4i", 0.185, 0, 0.282], ["Ba", "4i", 0.4097, 0, 0.0838], ["S", "2a", 0, 0, 0], ["I", "4i", 0.1854, 0, 0.7864], ["I", "4i", 0.4042, 0, 0.5886]], "relaxed_in": "r²SCAN+rVV10", "starting_structure": "a calculated one from the Alexandria database"}, "values": {"filled_shells": {"Ba 5p": {"electrons_per_atom": 6.0, "centre_eV": -15.04, "lower_mark_eV": -15.8, "upper_mark_eV": -14.2}, "S 3p": {"electrons_per_atom": 5.4, "centre_eV": -4.07, "lower_mark_eV": -4.7, "upper_mark_eV": -4.0}, "I 5p": {"electrons_per_atom": 5.7, "centre_eV": -4.99, "lower_mark_eV": -5.7, "upper_mark_eV": -4.3}}, "states_at_the_fermi_level_per_eV_per_atom": 0.52, "mean_states_per_eV_per_atom_in_ranges_from_the_fermi_level": {"−1.5 to 0 eV": 0.15, "−0.3 to 0 eV": 0.4, "0 to 0.3 eV": 0.5, "0 to 1.5 eV": 0.66}, "shares_at_the_fermi_level_percent": {"Ba 5d": 89, "I 5p": 4, "S 3p": 1, "the rest": 6}, "states_at_the_fermi_level_per_eV_per_atom_of_its_element": {"Ba 5d": 1.05, "S 3p": 0.037, "I 5p": 0.049}}, "ground_state": {"method": "r²SCAN+rVV10", "program": "our DFT code", "energy_above_hull_meV_per_atom": 32, "magnetic_order": "none"}, "notes_on_the_results": {"notes": ["Within 1.5 eV of the Fermi level the density of states, per eV and atom and averaged over about 0.1 eV, is highest (0.95) at +1.35 eV. Unaveraged, it is under 0.002, as in a gap or a very light band, from about −3.88 to −0.78 eV."]}, "run_times": {"this_property": ["Our DFT code, r²SCAN+rVV10 single point with density of states, 2 runs (9 atoms, 8×8×8 k-mesh, 15×15×15 k-mesh for the density of states): 86 s to 5.0 min each on 16 vCPUs.", "Of these, the runs added for the analysis of the shells (methods run: r²SCAN+rVV10) used 23 vCPU-minutes.", "Of these, the runs added for the analysis of the Fermi level (methods run: r²SCAN+rVV10) used 80 vCPU-minutes.", "A calculation may also rest on runs that weren't added for it."]}}